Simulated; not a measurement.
{"series": "Guests put into the same voids of amorphous Ti₃₈B₂₅N₃₇, in which only the guest changes", "guest": "K", "host": "amorphous Ti₃₈B₂₅N₃₇", "what": "One extra K atom, put in turn into each cell's roomiest void and the roomiest that lies 4.5 Å or more from that, and the lowest way that was found out of the place in which it comes to rest. That can be the site of a host atom, which it has pushed away. These are single hops, often uphill or with neighbours moving too, and not a path across the film.", "method": "Plane-wave PAW DFT in our DFT code, in neutral cells at the host's own lattice, with a Gaussian smearing of 0.1 eV and no vibrational terms. r²SCAN relaxed the atoms to about 0.025 eV/Å, and ran climbing-image elastic bands to 0.06, at the one k-point (¼, ¼, ¼) and without the program's default test that a top has only one unstable direction. Its energies are single points with a search for lower electronic states, on a shifted 2×2×2 mesh, with a smooth cutoff centred on 510 eV, and are extrapolated to no smearing. PBEsol and RPBE have the same structures, scaled to the host's volume in that functional, with no relaxation or search of their own, so a very low barrier can come out negative. They start from r²SCAN's state, or for a foreign guest from V to Ni afresh, with a moment on it.", "search": "The learned potential PET-MAD-S 1.6 let the guest fall, up to six times, to any lower state that it found within 2 Å or behind a barrier under 0.3 eV. It then pulled it in up to 16 directions until it rested in a well 2 Å or more away, and relaxed up to six of those paths. r²SCAN ran up to four of the lowest. From r²SCAN's start, another learned potential then made bands to up to 32 points around the guest, and r²SCAN ran up to three of the lowest. Where r²SCAN met a lower start, both searches proposed again from there, for up to six rounds in all. r²SCAN's lowest band from the last start that moves the guest 1.8 Å or more is given, with any that ends in a well preferred.", "definitions": "The solution energy is the cell's with the guest, less the host's and that of an atom of the guest's element. Where the host relaxed to a lower state once the guest was taken out, that state is the reference (host_settled_by_eV). The barrier is the path's top over its start, and the top over the element is the sum of those two. Any settling of the glass along the path counts in its top and end. An element's reference is its crystal, relaxed in each functional: body-centred cubic K. A rate is (kT/h) exp(−barrier/kT), with that prefactor assumed, for a guest that is already at the start. It ignores the hop back, and so is no rate of diffusion. Neighbours lie within 0.45 Å of the sum of the two covalent radii. Charges and volumes are Bader's, and are null where the program warned of unstable basins at or beside the guest, and for Be, whose charges proved erratic. Moments are Hirshfeld's, and in a host that is otherwise no magnet a small one on the cell alone may be an artefact. atoms_near lists those within 3.6 Å of the guest, by their x, y and z from it in Å. band is at the one k-point, and gives each image's distance of the guest from its start in Å, and its energy in eV. Of the other bands, an unfinished one was usually stopped as too high, so its top is no saddle, and one to no well ends under 0.05 eV below its top. band's_warnings are the program's own codes. estimated_change_at_a_relaxed_volume_eV comes from the pressures and the bulk modulus, and isn't included in any value.", "lab_check": "This missed its check. It rests on three loose measurements of Cu's activation energy, with a mark of 25% on average. The last probably includes the energy of solution, and our mean top over the element is 58% under it. We found no value that we could use for amorphous Ta–N, Ta–Si–N, Ti–Si–N, W–N or a carbide. In 32 scored cases in metallic glasses the same barrier was on average 53% off, and too low in all. So these single hops' barriers and rates shouldn't be taken for those of long-range diffusion. No solution energy was checked.", "known_errors": "Sites differ, so in nitrides and carbides a case's mean solution energy has a standard error of about 0.24 eV (34% of its typical size), and its mean barrier one of 0.23 eV (18%). In other hosts those are 0.16 eV (26%) and 0.18 eV (16%). A missed path leaves a barrier too high, and a missed site leaves a solution energy too high and usually its barrier too low. A settling of the glass that no run exposed counts as binding, and leaves a solution energy too low. The later rounds of the search lowered the first round's top by over 0.1 eV in 161 of 791 voids. In 5% of hops the motion across the top is chiefly the host's, so the barrier of the guest's own step may differ. In 15 cases, a search twice as hard from another seed moved 90 solution energies by a mean of 0.24 eV (31% of their mean size): 22 down and 14 up by over 0.1 eV, and at worst by 2.0. It moved 88 barriers by a mean of 0.29 eV (22% of their mean size): 22 down and 24 up by over 0.1 eV, and at worst by 2.5. It moved those 15 cases' mean barriers by a mean of 0.16 eV (12% of their mean size). Going from the one k-point to the mesh moved 1309 barriers of voids and vacancies by a mean of 0.05 eV (5% of their mean size), and a 3×3×3 mesh then moved 16 voids' barriers by a mean of 0.02 eV (1% of their mean size). VASP's r²SCAN, on the same structures, differed from 23 barriers by a mean of 0.005 eV (0.5% of their mean size). The test of a top's order left 13 voids' barriers unchanged, 12 of them in metallic glasses. Three more, in trial cells of nitrides, gave no comparison, as the repeat found a lower start. No larger cell was tried.", "the_host": {"cells": "3 periodic cells with no surface, chosen from four or five for a low energy and no strong Bragg peak, though so small a cell can be partly ordered or demixed. Learned potentials quenched them from the melt (NEP89, under 1 GPa, at about 7 and 8 K/ps; PET-MAD-S 1.6 at about 300 K/ps), with springs to keep hot anions from pairing. The learned PET-MAD-S 1.6 annealed each briefly and kept whichever of 400 or more local disturbances, swaps of unlike atoms among them, lowered it, and r²SCAN relaxed it to about zero stress. Such a glass can still settle further, and a deposited film can be more porous, less pure or crystalline.", "atoms_in_a_cell": {"B": 30, "N": 45, "Ti": 45}, "in_r²SCAN_without_spin": {"density_g_cm3": 4.27, "one_cell's_rough_bulk_modulus_GPa": 180, "states_at_the_Fermi_level_per_eV_and_atom": 0.31, "mean_Bader_charges_e": {"B": 0.27, "N": -1.88, "Ti": 1.7}}}, "over_the_voids": {"solution_energy_eV": {"count": 6, "r²SCAN's_range": [0.07], "r²SCAN's_standard_error": 0.47, "methods'_agreement_beyond_0.05_eV": {"on_each_member's_sign": {"agree": 5, "disagree": 1}, "on_each_pair's_order": {"agree": 15, "disagree": 0}}}, "barrier_eV": {"count": 4, "r²SCAN's_range": [1.25], "r²SCAN's_standard_error": 0.79, "methods'_agreement_beyond_0.05_eV": {"on_each_member's_sign": {"agree": 4, "disagree": 0}, "on_each_pair's_order": {"agree": 5, "disagree": 0, "too_close_to_tell": 1}}}, "top_over_the_element_eV": {"count": 4, "r²SCAN's_range": [3.43], "r²SCAN's_standard_error": 0.68, "methods'_agreement_beyond_0.05_eV": {"on_each_member's_sign": {"agree": 4, "disagree": 0}, "on_each_pair's_order": {"agree": 6, "disagree": 0}}}}, "voids": [{"cell": 1, "doubts": ["Some of these results are doubtful; see the notes after them."], "solution_energy_eV": {"r²SCAN": 2.18, "PBEsol": 1.95, "RPBE": 2.71}, "barrier_eV": {"r²SCAN": 1.25, "PBEsol": 1.02, "RPBE": 1.06}, "top_over_the_element_eV": {"r²SCAN": 3.43, "PBEsol": 2.97, "RPBE": 3.76}, "end_over_start_eV": {"r²SCAN": 0.92, "PBEsol": 0.44, "RPBE": 0.54}, "log10_of_the_hop's_rate_per_s": {"100 °C": {"r²SCAN": -4.0, "PBEsol": -1.0, "RPBE": -1.4, "spread": 3.0}, "400 °C": {"r²SCAN": 3.8, "PBEsol": 5.5, "RPBE": 5.2, "spread": 1.7}}, "in_r²SCAN": {"start's_distance_from_the_void_Å": 0.2, "at_the_start": {"neighbours": {"B": {"count": 1, "shortest_Å": 2.91, "mean_Å": 2.91}, "N": {"count": 7, "shortest_Å": 2.37, "mean_Å": 2.66}, "Ti": {"count": 11, "shortest_Å": 2.6, "mean_Å": 3.22}}, "charge_e": 0.67, "volume_Å³": 13.4, "moment_μB": 0.0}, "host_atoms_displaced_over_1_Å_at_the_start": {}, "rise_in_the_cell's_pressure_on_insertion_GPa": 1.63, "estimated_change_at_a_relaxed_volume_eV": {"solution_energy": -0.06, "barrier": 0.0}, "at_the_top": {"neighbours": {"B": {"count": 1, "shortest_Å": 2.89, "mean_Å": 2.89}, "N": {"count": 7, "shortest_Å": 2.35, "mean_Å": 2.67}, "Ti": {"count": 12, "shortest_Å": 2.56, "mean_Å": 3.31}}, "charge_e": 0.67, "volume_Å³": 13.6, "moment_μB": 0.0, "cell's_moment_μB": 0.3}, "moving_most_across_the_top": "N, 2.7 Å from the guest", "at_the_end": {"neighbours": {"B": {"count": 5, "shortest_Å": 2.55, "mean_Å": 2.85}, "N": {"count": 5, "shortest_Å": 2.34, "mean_Å": 2.69}, "Ti": {"count": 9, "shortest_Å": 2.69, "mean_Å": 3.34}}, "charge_e": 0.66, "volume_Å³": 14.4, "moment_μB": 0.0, "cell's_moment_μB": 0.5}, "jump_Å": 2.33, "neighbours_left_behind": 10, "other_atoms_that_moved_over_1_Å": ["N 2.0", "Ti 1.9", "N 1.1", "Ti 1.1"], "band": [[0.0, 0.0], [0.1, 1.28], [0.1, 0.99], [0.2, 0.82], [0.6, -0.02], [0.5, 0.71], [0.4, 0.93], [0.8, 1.11], [1.6, 1.1], [2.2, 1.1], [2.3, 0.93]], "band's_warnings": ["neb_end_point"], "other_bands'_tops_eV": ["1.28", "1.92 (unfinished)", "2.45 (unfinished)", "3.87 (unfinished)", "2.11 (unfinished)"], "moved_with_spin": false, "rise_in_the_cell's_pressure_from_start_to_top_GPa": -0.02}, "notes_on_the_results": {"doubts": ["The motion across the top is chiefly that of other atoms, so the barrier of the hopping atom's own step may differ."]}}, {"cell": 1, "no_barrier": "The search confirmed no path to another well. That sets no bound on its barrier.", "solution_energy_eV": {"r²SCAN": 0.07, "PBEsol": -0.12, "RPBE": 0.38}, "in_r²SCAN": {"start's_distance_from_the_void_Å": 1.1, "at_the_start": {"neighbours": {"B": {"count": 4, "shortest_Å": 2.81, "mean_Å": 2.94}, "N": {"count": 5, "shortest_Å": 2.49, "mean_Å": 2.78}, "Ti": {"count": 9, "shortest_Å": 2.93, "mean_Å": 3.57}}, "charge_e": 0.73, "volume_Å³": 16.6, "moment_μB": 0.0}, "host_atoms_displaced_over_1_Å_at_the_start": {"B": 1, "N": 1, "Ti": 1}, "rise_in_the_cell's_pressure_on_insertion_GPa": 3.04, "estimated_change_at_a_relaxed_volume_eV": {"solution_energy": -0.2}}}, {"cell": 2, "solution_energy_eV": {"r²SCAN": 2.52, "PBEsol": 2.46, "RPBE": 2.83}, "barrier_eV": {"r²SCAN": 3.48, "PBEsol": 3.33, "RPBE": 3.14}, "top_over_the_element_eV": {"r²SCAN": 6.0, "PBEsol": 5.79, "RPBE": 5.96}, "end_over_start_eV": {"r²SCAN": 3.37, "PBEsol": 3.19, "RPBE": 3.05}, "log10_of_the_hop's_rate_per_s": {"100 °C": {"r²SCAN": -34.1, "PBEsol": -32.1, "RPBE": -29.5, "spread": 4.6}, "400 °C": {"r²SCAN": -12.9, "PBEsol": -11.8, "RPBE": -10.3, "spread": 2.6}}, "in_r²SCAN": {"start's_distance_from_the_void_Å": 1.4, "at_the_start": {"neighbours": {"B": {"count": 3, "shortest_Å": 2.55, "mean_Å": 2.89}, "N": {"count": 7, "shortest_Å": 2.53, "mean_Å": 2.73}, "Ti": {"count": 13, "shortest_Å": 2.94, "mean_Å": 3.49}}, "charge_e": 0.72, "volume_Å³": 14.5, "moment_μB": 0.0, "atoms_near": "N 1.66 -1.83 -0.54; B -1.31 0.87 2.00; N -1.70 -1.64 -0.96; N 2.04 1.17 1.02; N -2.31 0.66 0.91; N -0.73 1.66 -2.19; N -0.47 2.03 2.03; Ti 2.22 -0.47 -1.88; Ti -2.54 0.33 -1.52; B -0.66 0.39 -2.97; B -0.65 -0.46 2.97; Ti 2.86 -0.80 0.79; N 0.58 -0.40 -3.10; N -0.26 -2.75 1.62; Ti 1.04 2.89 1.20; Ti -0.69 -1.99 -2.54; Ti 1.24 0.88 3.12; B -1.18 -2.10 2.52; Ti -2.47 2.49 0.25"}, "host_atoms_displaced_over_1_Å_at_the_start": {"Ti": 2}, "rise_in_the_cell's_pressure_on_insertion_GPa": 2.88, "estimated_change_at_a_relaxed_volume_eV": {"solution_energy": -0.18, "barrier": -0.3}, "at_the_top": {"neighbours": {"B": {"count": 5, "shortest_Å": 2.72, "mean_Å": 2.97}, "N": {"count": 5, "shortest_Å": 2.27, "mean_Å": 2.59}, "Ti": {"count": 8, "shortest_Å": 2.67, "mean_Å": 3.27}}, "charge_e": 0.68, "volume_Å³": 14.8, "moment_μB": 0.0}, "moving_most_across_the_top": "the guest", "at_the_end": {"neighbours": {"B": {"count": 5, "shortest_Å": 2.63, "mean_Å": 2.74}, "N": {"count": 5, "shortest_Å": 2.34, "mean_Å": 2.58}, "Ti": {"count": 10, "shortest_Å": 2.72, "mean_Å": 3.38}}, "charge_e": 0.66, "volume_Å³": 14.0, "moment_μB": 0.0}, "jump_Å": 3.48, "neighbours_left_behind": 16, "other_atoms_that_moved_over_1_Å": ["Ti 1.5", "Ti 1.4"], "band": [[0.0, 0.0], [0.1, 0.2], [0.2, 0.26], [0.4, 0.04], [0.5, -0.05], [0.7, 0.37], [0.9, 1.86], [1.4, 2.53], [2.1, 3.21], [2.8, 3.53], [3.5, 3.43]], "band's_warnings": ["neb_end_point"], "other_bands'_tops_eV": ["5.04 (unfinished)", "5.56 (unfinished)"], "moved_with_spin": false, "rise_in_the_cell's_pressure_from_start_to_top_GPa": 1.89}}, {"cell": 2, "no_barrier": "The search confirmed no path to another well. That sets no bound on its barrier.", "solution_energy_eV": {"r²SCAN": 1.64, "PBEsol": 1.62, "RPBE": 1.74}, "in_r²SCAN": {"start's_distance_from_the_void_Å": 1.2, "at_the_start": {"neighbours": {"B": {"count": 5, "shortest_Å": 2.69, "mean_Å": 3.0}, "N": {"count": 5, "shortest_Å": 2.36, "mean_Å": 2.57}, "Ti": {"count": 12, "shortest_Å": 3.2, "mean_Å": 3.53}}, "charge_e": 0.74, "volume_Å³": 14.9, "moment_μB": 0.0, "atoms_near": "N -2.30 -0.25 0.49; N 1.80 -1.55 0.39; N 1.24 2.15 0.00; B 2.21 1.32 -0.78; N 1.87 0.46 -1.90; N -1.59 0.58 -2.33; B -2.17 -1.28 1.46; B -1.12 -2.56 1.26; B -1.18 -0.75 -2.80; B -1.02 -3.01 -0.39; Ti -0.07 3.01 1.11; Ti -2.83 -1.01 -1.20; N -1.61 2.85 -0.11; Ti -0.96 2.48 -1.97; Ti 0.94 -2.62 1.81; Ti 1.24 -2.98 -0.82; N 3.30 0.75 0.17; N 1.95 0.59 2.75; Ti -3.08 1.46 0.38; N -0.87 2.11 2.66; Ti 3.05 -0.83 1.66; Ti 3.31 -0.83 -1.11"}, "host_atoms_displaced_over_1_Å_at_the_start": {"Ti": 1}, "rise_in_the_cell's_pressure_on_insertion_GPa": 5.21, "estimated_change_at_a_relaxed_volume_eV": {"solution_energy": -0.57}}}, {"cell": 3, "solution_energy_eV": {"PBEsol": 3.28, "RPBE": 3.9}, "barrier_eV": {"PBEsol": 1.05, "RPBE": 1.01}, "top_over_the_element_eV": {"PBEsol": 4.33, "RPBE": 4.91}, "end_over_start_eV": {"PBEsol": 0.24, "RPBE": 0.31}, "log10_of_the_hop's_rate_per_s": {"100 °C": {"r²SCAN": -4.3, "PBEsol": -1.3, "RPBE": -0.8, "spread": 3.5}, "400 °C": {"r²SCAN": 3.6, "PBEsol": 5.3, "RPBE": 5.6, "spread": 2.0}}, "in_r²SCAN": {"start's_distance_from_the_void_Å": 0.8, "at_the_start": {"neighbours": {"B": {"count": 4, "shortest_Å": 2.5, "mean_Å": 2.72}, "N": {"count": 6, "shortest_Å": 2.28, "mean_Å": 2.58}, "Ti": {"count": 10, "shortest_Å": 2.45, "mean_Å": 3.31}}, "charge_e": 0.64, "volume_Å³": 12.8, "moment_μB": 0.0}, "host_atoms_displaced_over_1_Å_at_the_start": {"B": 1, "N": 1, "Ti": 1}, "rise_in_the_cell's_pressure_on_insertion_GPa": 3.63, "estimated_change_at_a_relaxed_volume_eV": {"solution_energy": -0.28, "barrier": -0.09}, "at_the_top": {"neighbours": {"B": {"count": 4, "shortest_Å": 2.57, "mean_Å": 2.74}, "N": {"count": 5, "shortest_Å": 2.35, "mean_Å": 2.73}, "Ti": {"count": 8, "shortest_Å": 2.49, "mean_Å": 3.2}}, "charge_e": 0.65, "volume_Å³": 14.5, "moment_μB": 0.0, "cell's_moment_μB": 0.1}, "moving_most_across_the_top": "the guest", "at_the_end": {"neighbours": {"B": {"count": 5, "shortest_Å": 2.62, "mean_Å": 2.84}, "N": {"count": 6, "shortest_Å": 2.39, "mean_Å": 2.79}, "Ti": {"count": 8, "shortest_Å": 2.85, "mean_Å": 3.25}}, "charge_e": 0.66, "volume_Å³": 14.6, "moment_μB": 0.0}, "jump_Å": 2.69, "neighbours_left_behind": 12, "other_atoms_that_moved_over_1_Å": ["N 1.2", "Ti 1.1", "N 1.1", "B 1.1"], "band": [[0.0, 0.0], [0.1, 0.11], [0.4, 0.67], [0.6, 0.89], [1.1, 1.1], [1.8, 1.32], [2.4, 1.09], [2.6, 0.92], [2.6, 0.73], [2.7, 0.6]], "other_bands'_tops_eV": ["1.32", "2.15 (unfinished)", "3.65 (unfinished)", "2.39 (unfinished)"], "moved_with_spin": false, "rise_in_the_cell's_pressure_from_start_to_top_GPa": 0.52}}, {"cell": 3, "took_the_site_of_a_host_atom": "Ti", "solution_energy_eV": {"r²SCAN": 2.13, "PBEsol": 1.76, "RPBE": 2.54}, "end_over_start_eV": {"RPBE": 2.48}, "log10_of_the_hop's_rate_per_s": {"100 °C": {"r²SCAN": -45.8, "PBEsol": -45.5, "RPBE": -37.8, "spread": 8.0}, "400 °C": {"r²SCAN": -19.4, "PBEsol": -19.2, "RPBE": -15.0, "spread": 4.4}}, "in_r²SCAN": {"start's_distance_from_the_void_Å": 1.6, "at_the_start": {"neighbours": {"B": {"count": 4, "shortest_Å": 2.72, "mean_Å": 2.94}, "N": {"count": 8, "shortest_Å": 2.52, "mean_Å": 2.8}, "Ti": {"count": 9, "shortest_Å": 2.76, "mean_Å": 3.4}}, "charge_e": 0.72, "volume_Å³": 14.8, "moment_μB": 0.0, "cell's_moment_μB": 0.3}, "host_atoms_displaced_over_1_Å_at_the_start": {"N": 3, "Ti": 1}, "rise_in_the_cell's_pressure_on_insertion_GPa": 2.07, "estimated_change_at_a_relaxed_volume_eV": {"solution_energy": -0.09, "barrier": -0.29}, "at_the_top": {"neighbours": {"B": {"count": 1, "shortest_Å": 2.54, "mean_Å": 2.54}, "N": {"count": 6, "shortest_Å": 2.52, "mean_Å": 2.79}, "Ti": {"count": 10, "shortest_Å": 2.73, "mean_Å": 3.46}}, "charge_e": 0.7, "volume_Å³": 15.8, "moment_μB": 0.0, "cell's_moment_μB": 0.7}, "moving_most_across_the_top": "the guest", "at_the_end": {"neighbours": {"B": {"count": 2, "shortest_Å": 2.42, "mean_Å": 2.54}, "N": {"count": 6, "shortest_Å": 2.37, "mean_Å": 2.54}, "Ti": {"count": 12, "shortest_Å": 2.87, "mean_Å": 3.41}}, "charge_e": 0.68, "volume_Å³": 13.5, "moment_μB": 0.0}, "jump_Å": 3.43, "neighbours_left_behind": 14, "other_atoms_that_moved_over_1_Å": ["Ti 2.2"], "band": [[0.0, 0.0], [0.0, 0.19], [0.1, 0.5], [0.2, 1.01], [0.4, 1.79], [0.6, 3.16], [1.2, 4.0], [2.0, 4.35], [2.9, 4.16], [3.2, 3.44], [3.4, 2.96]], "other_bands'_tops_eV": ["4.60 (unfinished)"], "proposed_paths_that_gave_no_band": 1, "moved_with_spin": false, "rise_in_the_cell's_pressure_from_start_to_top_GPa": 2.16}}], "run_times": ["a search for paths on the learned potential PET-MAD-S 1.6 (121 atoms): 6,658 s on 16 vCPUs (AMD EPYC).", "r²SCAN relaxations and elastic bands in our DFT code, for a guest in a void, 12 runs (121 atoms): 12 to 76 s each on one H100.", "searches for saddles and their ends with a learned potential, and not DFT, 6 runs (121 atoms): 5 to 68 s each on one shared H100.", "a search for paths on the learned potential PET-MAD-S 1.6, 3 runs (121 atoms): 1,136 to 2,382 s each on 4 vCPUs (AMD EPYC, Intel Xeon).", "searches for lower electronic states, and single points in r²SCAN, PBEsol and RPBE, in our DFT code, 7 runs (120 to 121 atoms): 28 to 135 s each on one H100.", "r²SCAN relaxation of an element's crystal in our DFT code (1 atoms): 8 s on 8 vCPUs (AMD EPYC).", "PBEsol relaxation of an element's crystal in our DFT code (1 atoms): 7 s on 8 vCPUs (AMD EPYC).", "RPBE relaxation of an element's crystal in our DFT code (1 atoms): 8 s on 8 vCPUs (AMD EPYC).", "searches for lower electronic states, and single points in r²SCAN, PBEsol and RPBE, in our DFT code, 2 runs (120 atoms): 26 to 29 s each on one H200."]}